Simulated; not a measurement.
{"formula": "Sr4CrTaO8", "space_group": "Cmmm", "property": "electronic permittivity and Born charges", "method": {"name": "HSE06 perturbation theory, with the ions held, on the structure from r²SCAN+U (U = 1 eV on Cr), in its magnetic order and averaged over that order's domains", "program": "dft", "known_error": "In our tests of HSE06 on 15 magnetic insulators, beside four in which it gave no value or didn't finish, the electronic permittivity was typically 6% from the measured one, and no crystal's mean error was much over 10%, except in two compounds of Eu, whose values were 20 and 51% too high."}, "notes": ["The indices and the reflectance, at normal incidence, hold well below the gap and above the vibrations, and the polarisability is by Clausius and Mossotti's relation. A single permittivity is a mean over directions, and the single index and the reflectance follow from the mean electronic permittivity. The principal indices are listed lowest first, and the birefringence is their spread.", "Tensors have x along a and y in the plane of a and b, and a Born tensor is that of the atom at its site's listed position, with a row for each direction of the field. An element's sites are numbered in the structure's order.", "The structure's stability wasn't tested in HSE06.", "The values leave out spin–orbit coupling.", "The remaining notes are on the crystal's structure and ground state.", "In our tests on oxides, the gap in r²SCAN with a U missed measured ones by 0.5 eV on average, and was about as often too wide as too narrow.", "r²SCAN+U can choose the wrong magnetic order, or give one to a crystal that really has none."], "values": {"electronic_permittivity": 3.95, "refractive_index": 1.99, "principal_refractive_indices": [1.979, 1.99, 1.993], "birefringence": 0.013, "reflectance_below_the_gap": 0.109, "electronic_polarisability_Å3_per_formula_unit": 23.0, "electronic_permittivity_tensor": [[3.97, 0, 0], [0, 3.92, 0], [0, 0, 3.96]], "born_charges_e": [{"site": "Sr1", "mean": 2.47, "tensor": [[2.32, 0, 0], [0, 2.7, 0], [0, 0, 2.39]]}, {"site": "Sr2", "mean": 2.5, "tensor": [[2.46, 0, 0], [0, 2.67, 0], [0, 0, 2.37]]}, {"site": "Cr", "mean": 3.45, "tensor": [[3.56, 0, 0], [0, 3.19, 0], [0, 0, 3.6]]}, {"site": "Ta", "mean": 6.57, "tensor": [[7.06, 0, 0], [0, 5.73, 0], [0, 0, 6.91]]}, {"site": "O1", "mean": -2.38, "tensor": [[-1.98, 0, 0], [0, -3.19, 0], [0, 0, -1.96]]}, {"site": "O2", "mean": -2.49, "tensor": [[-1.89, 0, 0], [0, -3.68, 0], [0, 0, -1.91]]}, {"site": "O3", "mean": -2.56, "tensor": [[-3.11, 0, -1.36], [0, -1.48, 0], [-1.37, 0, -3.07]]}]}, "structure": {"cell": {"a": 5.545, "b": 12.671, "c": 5.537}, "sites": [["Sr", "4i", 0, 0.3515, 0], ["Sr", "4j", 0, 0.145, 0.5], ["Cr", "2a", 0, 0, 0], ["Ta", "2c", 0.5, 0, 0.5], ["O", "4i", 0, 0.1602, 0], ["O", "4j", 0, 0.3404, 0.5], ["O", "8o", 0.2501, 0, 0.2513]], "relaxed_in": "r²SCAN+U (U = 1 eV on Cr)", "starting_structure": "a guess, made by putting other elements into another crystal's structure, and relaxing or resizing it with learned potentials"}, "ground_state": {"method": "r²SCAN+U", "program": "dft", "energy_above_hull_meV_per_atom": 0, "magnetic_order": "antiferromagnetic"}, "run_times": {"this_property": ["HSE06 single point (28 atoms, 12 k-points, spin-polarised): 43 s on 16 vCPUs (AMD EPYC).", "HSE06 DFPT permittivity and Born charges with their ground state (28 atoms, 12 k-points, further k-points of its own for the field's response, spin-polarised): 8.0 min on 32 vCPUs (AMD EPYC).", "Together these used 4.5 vCPU-hours."]}}